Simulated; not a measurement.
{"material": "amorphous SiO₂/largely crystalline HfO₂ with an oxide layer of 75% Ga and 25% Ge", "family": "dipole layers between amorphous silica and largely crystalline hafnia", "design": {"dopant": "Ge", "codopant": "Ga", "share": 75}, "added_cations_1e14_per_cm2": {"Ga": 5.44, "Ge": 1.81}, "method": "Learned potentials made this structure. NEP89 quenched the two films, and PET-MAD relaxed them, and then, with every mass set to 25 u, melted the middle of the stack at 5000 K, held it at 3200 K for 4.5 ps, cooled it to 1400 K in 9 ps and then to 100 K, and relaxed it. r²SCAN at 500 eV (PAW, Γ point, dipole correction) then relaxed it for up to 12 steps, towards 0.12 eV/Å. Atoms tagged 0 stayed where the potentials put them, and those tagged 2 moved as one body. The undoped stacks' and crystalline oxides' values were calculated beforehand in the DFT code, with the same PAW files. A threshold shift is the vacuum step of a blank, which is the same stack with a layer of HfO₂, less this stack's.", "check_against_measurements": "This method missed its check: for six elements, differences between mean shifts were 0.32 V off, where 0.25 was allowed and predicting no change gives 0.44. That supports a large change's direction, and not its size. The other quantities are unchecked. No measured shift was compared for Ga. No measured shift was compared for Ge.", "limits": "There is no silicon channel, gate metal or fixed charge, and the layer was put at the interface by hand. The potentials have no explicit long-range electrostatics. PET-MAD's energies favour large dipoles more than r²SCAN's do, so it probably exaggerates differences between layers. The slab's free faces can set its gap. The melt's height is fixed by an assumed volume for each oxide, which the added thickness mostly repeats.", "note": "This is one small glass. Its step scatters from glass to glass by 0.6 to 1.2 V, depending on the layer, so only the mean of many is a prediction. A state's shares are as the DFT code divides it among the atoms, and another division would give other shares.", "zero_of_the_shifts": "The blank only adds HfO₂ to HfO₂, which should shift nothing, yet its vacuum step lies 0.26 ± 0.05 V from that of the stack with no layer, for an unknown cause. So the zero of these shifts is unsure by about that much, and those from the blank were mostly more negative than the measured ones.", "threshold_shift_of_all_cells_V": {"mean": 0.175, "standard_error": 0.072, "cells": 128, "mean_from_the_stack_with_no_layer": 0.44}, "r2SCAN": {"vacuum_step_hafnia_less_silica_eV": -2.061, "slab_gap_eV": 3.916, "highest_filled_state_shares": {"O": 0.94, "Si": 0.01, "Hf": 0.0, "Ga": 0.04, "Ge": 0.0}, "lowest_empty_state_shares": {"O": 0.48, "Si": 0.01, "Hf": 0.39, "Ga": 0.06, "Ge": 0.06}, "threshold_shift_V": 0.134, "largest_force_left_eV_per_angstrom": 0.062, "dopants": {"Ga": {"effective_coordination_number": 4.32, "oxygen_bond_angstrom": 1.879, "share_of_its_oxygens_on_Si": 0.16, "share_of_its_oxygens_on_Hf": 0.63}, "Ge": {"effective_coordination_number": 3.94, "oxygen_bond_angstrom": 1.766, "share_of_its_oxygens_on_Si": 0.38, "share_of_its_oxygens_on_Hf": 0.5}}, "Si_O_Si_bridges": 44, "oxygens_on_one_Si": 8, "O_O_bonds": 0}, "structure_from_the_learned_potentials": {"cell_angstrom": [10.5, 10.5, 29.0], "elements": "O O O O Si O O Si Si Si O O Si O O O O Si Si O O O O O Si Si O Si O O O O O Si Si Si O Si Si Si Si O O O O O O Si O O O O O O O O O O Si Si Si O O Si O O Si O O O Si O O O O O Hf O O Hf O O O O Hf O O O O O O O Hf O Hf O Hf O O Hf O O Hf Hf Hf Hf O Hf Hf O O Hf O O Hf O O O O O O Hf Hf O Hf O O O O O Hf Hf Hf O O Hf O Hf O O Hf O O O O O Ga Ga O Ga O O O Ga Ga O Ge O O Ga O Ge O O O", "tags": "101101000001100010010001011001010111111110001101100101011110111010010001211112222122122111112211122211121112211212122121211121121212222212211222111111111111111111111", "positions_angstrom": [[2.706, 7.27, 9.92], [8.428, 9.501, 7.552], [1.254, 2.651, 9.733], [1.518, 8.432, 15.142], [6.46, 1.243, 6.076], [2.697, 5.718, 14.805], [7.334, 5.438, 5.792], [0.918, 10.482, 6.59], [5.293, 10.36, 8.32], [8.407, 6.592, 6.251], [3.147, 2.494, 6.159], [0.393, 6.092, 13.496], [6.541, 8.183, 11.284], [2.041, 4.934, 6.129], [6.105, 4.55, 8.042], [6.341, 0.931, 7.668], [5.087, 0.013, 9.894], [0.314, 2.493, 8.402], [7.405, 8.448, 8.247], [1.685, 10.064, 10.269], [0.814, 1.424, 7.312], [8.409, 8.034, 5.42], [5.873, 8.886, 7.859], [4.507, 5.256, 10.18], [0.693, 5.272, 6.996], [5.033, 0.078, 11.516], [5.366, 1.561, 12.106], [3.574, 0.929, 6.204], [9.287, 2.164, 8.796], [5.469, 2.924, 9.96], [3.861, 0.274, 7.679], [3.61, 10.045, 12.052], [2.281, 0.068, 5.692], [0.437, 9.543, 9.38], [0.739, 9.633, 14.452], [1.34, 5.496, 12.312], [6.555, 3.162, 14.575], [1.154, 6.819, 9.69], [9.067, 1.415, 10.23], [6.986, 4.459, 13.689], [2.051, 10.397, 11.812], [7.872, 6.982, 7.743], [10.147, 10.115, 5.641], [5.003, 0.852, 5.406], [6.245, 9.633, 11.981], [0.092, 8.03, 9.764], [0.218, 3.897, 7.661], [6.359, 2.556, 11.273], [1.956, 1.489, 12.019], [9.927, 5.966, 6.226], [1.153, 6.205, 8.224], [5.031, 7.54, 11.134], [7.592, 0.254, 5.415], [1.271, 0.546, 15.059], [3.555, 4.084, 8.169], [7.548, 1.585, 10.711], [2.889, 6.079, 12.174], [6.876, 3.827, 12.145], [0.991, 2.589, 11.362], [6.264, 4.364, 6.41], [3.798, 6.529, 10.872], [9.652, 10.429, 9.88], [0.67, 5.83, 10.86], [4.898, 4.13, 9.083], [9.937, 2.101, 11.431], [6.743, 2.852, 5.961], [3.355, 4.049, 6.544], [1.301, 3.872, 12.285], [0.94, 9.397, 7.794], [4.732, 4.597, 5.855], [8.635, 9.6, 5.943], [7.353, 8.355, 9.883], [4.598, 9.437, 21.779], [2.835, 10.204, 17.791], [5.452, 5.928, 18.101], [3.212, 7.657, 19.642], [9.723, 4.306, 18.092], [7.367, 0.691, 23.539], [2.069, 9.435, 21.573], [0.827, 2.438, 23.161], [7.366, 7.693, 23.55], [5.49, 9.438, 17.934], [7.366, 4.186, 23.545], [4.923, 4.191, 23.587], [6.142, 1.845, 15.855], [4.923, 7.685, 23.59], [4.602, 2.44, 21.774], [8.495, 7.791, 19.78], [0.706, 7.677, 19.667], [8.501, 4.186, 19.905], [0.417, 5.994, 17.973], [3.583, 2.208, 18.219], [6.072, 2.438, 23.168], [9.845, 9.437, 21.782], [4.511, 4.122, 18.306], [2.968, 3.061, 15.826], [7.215, 2.497, 19.416], [4.925, 0.69, 23.59], [7.318, 5.946, 21.59], [6.07, 9.437, 23.171], [3.197, 0.562, 20.059], [8.372, 5.837, 17.998], [9.866, 0.695, 18.284], [0.822, 5.938, 23.164], [1.942, 2.351, 19.487], [1.788, 9.414, 19.417], [8.481, 4.936, 14.141], [3.484, 7.688, 22.059], [6.066, 5.939, 23.171], [5.962, 4.104, 19.767], [0.706, 4.019, 19.463], [8.731, 7.689, 22.072], [2.831, 5.193, 17.708], [7.316, 9.439, 21.586], [7.019, 5.92, 19.49], [4.601, 5.94, 21.771], [10.179, 4.192, 23.592], [0.663, 0.697, 19.804], [2.12, 7.691, 23.537], [8.489, 0.607, 19.827], [9.847, 5.941, 21.778], [1.83, 5.897, 19.405], [7.071, 9.426, 19.408], [6.012, 0.802, 19.51], [3.487, 4.189, 22.056], [8.359, 9.356, 17.594], [0.912, 1.96, 17.632], [2.073, 2.44, 21.573], [5.995, 7.74, 19.746], [2.12, 4.185, 23.53], [2.489, 1.265, 16.374], [3.489, 0.688, 22.056], [8.735, 4.19, 22.071], [10.18, 0.689, 23.59], [9.849, 2.442, 21.778], [0.825, 9.435, 23.163], [3.896, 7.883, 16.705], [8.737, 0.689, 22.068], [2.12, 0.686, 23.527], [0.309, 9.433, 17.915], [9.746, 7.613, 18.089], [2.071, 5.944, 21.577], [10.178, 7.686, 23.594], [7.322, 2.444, 21.584], [3.237, 4.181, 19.953], [9.449, 7.16, 15.936], [4.402, 0.454, 18.625], [4.626, 7.617, 18.38], [4.555, 0.554, 15.823], [4.996, 9.189, 15.94], [0.1, 4.511, 15.977], [9.604, 9.609, 14.718], [5.92, 5.603, 14.045], [6.114, 7.38, 13.891], [3.02, 7.422, 15.074], [7.627, 0.622, 15.841], [8.227, 9.456, 15.753], [4.517, 8.279, 14.281], [7.28, 7.406, 12.473], [2.062, 4.627, 16.023], [6.056, 2.828, 17.571], [9.837, 5.784, 14.886], [1.048, 9.64, 12.838], [6.776, 8.552, 15.35], [8.746, 2.462, 17.969]]}, "structure_after_r2SCAN": {"cell_angstrom": [10.5, 10.5, 29.0], "elements": "O O O O Si O O Si Si Si O O Si O O O O Si Si O O O O O Si Si O Si O O O O O Si Si Si O Si Si Si Si O O O O O O Si O O O O O O O O O O Si Si Si O O Si O O Si O O O Si O O O O O Hf O O Hf O O O O Hf O O O O O O O Hf O Hf O Hf O O Hf O O Hf Hf Hf Hf O Hf Hf O O Hf O O Hf O O O O O O Hf Hf O Hf O O O O O Hf Hf Hf O O Hf O Hf O O Hf O O O O O Ga Ga O Ga O O O Ga Ga O Ge O O Ga O Ge O O O", "tags": "101101000001100010010001011001010111111110001101100101011110111010010001211112222122122111112211122211121112211212122121211121121212222212211222111111111111111111111", "positions_angstrom": [[2.78, 7.216, 9.898], [8.428, 9.501, 7.552], [1.288, 2.489, 9.713], [2.137, 7.681, 14.817], [6.46, 1.243, 6.076], [3.032, 4.841, 14.462], [7.334, 5.438, 5.792], [0.918, 10.482, 6.59], [5.293, 10.36, 8.32], [8.407, 6.592, 6.251], [3.147, 2.494, 6.159], [0.659, 5.707, 13.442], [6.645, 8.074, 11.242], [2.041, 4.934, 6.129], [6.105, 4.55, 8.042], [6.341, 0.931, 7.668], [5.134, -0.084, 9.907], [0.314, 2.493, 8.402], [7.405, 8.448, 8.247], [1.893, 9.922, 10.168], [0.814, 1.424, 7.312], [8.409, 8.034, 5.42], [5.873, 8.886, 7.859], [4.585, 5.217, 10.209], [0.693, 5.272, 6.996], [5.159, -0.076, 11.524], [5.466, 1.425, 12.053], [3.574, 0.929, 6.204], [9.287, 2.164, 8.796], [5.466, 2.866, 9.911], [3.861, 0.274, 7.679], [3.743, 9.932, 12.104], [2.281, 0.068, 5.692], [0.552, 9.474, 9.381], [1.182, 8.8, 14.222], [1.591, 5.239, 12.213], [7.156, 2.325, 14.31], [1.228, 6.754, 9.704], [9.111, 1.338, 10.184], [7.456, 3.742, 13.584], [2.18, 10.12, 11.742], [7.872, 6.982, 7.743], [10.147, 10.115, 5.641], [5.003, 0.852, 5.406], [6.376, 9.484, 12.036], [0.188, 7.976, 9.836], [0.218, 3.897, 7.661], [6.424, 2.356, 11.118], [1.788, 1.149, 12.057], [9.927, 5.966, 6.226], [1.153, 6.205, 8.224], [5.114, 7.544, 11.013], [7.592, 0.254, 5.415], [1.591, -0.305, 14.96], [3.555, 4.084, 8.169], [7.554, 1.329, 10.542], [3.054, 6.017, 12.159], [7.152, 3.507, 11.986], [1.026, 2.362, 11.33], [6.264, 4.364, 6.41], [3.896, 6.522, 10.831], [9.818, 10.404, 9.886], [0.857, 5.662, 10.821], [4.898, 4.13, 9.083], [9.918, 2.078, 11.405], [6.743, 2.852, 5.961], [3.355, 4.049, 6.544], [1.599, 3.626, 12.139], [0.94, 9.397, 7.794], [4.732, 4.597, 5.855], [8.635, 9.6, 5.943], [7.437, 8.392, 9.867], [5.3, 8.309, 21.449], [3.442, 9.185, 17.438], [6.109, 4.83, 17.764], [3.908, 6.549, 19.335], [10.407, 3.191, 17.802], [8.069, -0.437, 23.209], [2.771, 8.308, 21.243], [1.529, 1.31, 22.831], [8.068, 6.566, 23.22], [6.071, 8.37, 17.647], [8.068, 3.058, 23.215], [5.625, 3.064, 23.257], [6.738, 0.849, 15.446], [5.625, 6.558, 23.26], [5.304, 1.312, 21.444], [9.153, 6.672, 19.507], [1.411, 6.597, 19.386], [9.184, 3.053, 19.598], [1.054, 4.922, 17.703], [4.222, 1.136, 17.872], [6.774, 1.31, 22.838], [10.547, 8.309, 21.452], [5.174, 3.039, 17.948], [3.552, 2.085, 15.49], [7.884, 1.391, 19.077], [5.627, -0.438, 23.26], [8.02, 4.818, 21.26], [6.772, 8.309, 22.841], [3.897, -0.547, 19.728], [9.028, 4.685, 17.705], [10.544, -0.376, 17.994], [1.523, 4.81, 22.834], [2.615, 1.286, 19.178], [2.472, 8.336, 19.088], [8.984, 4.174, 13.925], [4.186, 6.56, 21.729], [6.768, 4.811, 22.841], [6.632, 2.989, 19.41], [1.389, 2.952, 19.198], [9.433, 6.562, 21.742], [3.47, 4.105, 17.372], [8.018, 8.311, 21.256], [7.68, 4.804, 19.164], [5.303, 4.812, 21.441], [10.881, 3.064, 23.262], [1.358, -0.389, 19.495], [2.822, 6.563, 23.207], [9.174, -0.487, 19.531], [10.549, 4.814, 21.448], [2.503, 4.809, 19.09], [7.7, 8.353, 19.113], [6.675, -0.281, 19.182], [4.189, 3.061, 21.726], [8.961, 8.358, 17.372], [1.55, 0.985, 17.385], [2.775, 1.312, 21.243], [6.674, 6.634, 19.38], [2.822, 3.057, 23.2], [3.084, 0.283, 16.056], [4.19, -0.44, 21.726], [9.436, 3.062, 21.741], [10.882, -0.438, 23.26], [10.551, 1.314, 21.448], [1.527, 8.308, 22.833], [4.452, 6.802, 16.402], [9.439, -0.439, 21.738], [2.822, -0.442, 23.197], [0.942, 8.345, 17.648], [10.395, 6.549, 17.875], [2.772, 4.816, 21.247], [10.88, 6.558, 23.264], [8.024, 1.316, 21.254], [3.935, 3.082, 19.617], [9.922, 6.286, 15.845], [5.051, -0.597, 18.268], [5.278, 6.508, 18.03], [5.124, -0.412, 15.53], [5.488, 8.214, 15.716], [0.628, 3.576, 15.66], [10.076, 8.57, 14.465], [6.454, 4.867, 14.135], [6.568, 6.582, 13.677], [3.515, 6.518, 14.728], [8.163, -0.409, 15.558], [8.761, 8.408, 15.555], [4.971, 7.468, 14.01], [7.442, 7.06, 12.189], [2.638, 3.649, 15.683], [6.692, 1.721, 17.209], [10.31, 4.948, 14.76], [1.346, 9.05, 12.618], [7.278, 7.562, 15.184], [9.401, 1.358, 17.651]]}, "run_times": ["melt and quench of 2 cells with the learned potential PET-MAD, 64 runs (165 atoms): 2,608 to 5,691 s each on 4 vCPUs (AMD EPYC, Intel Xeon).", "r²SCAN relaxation, 128 runs (165 atoms): 103 to 816 s each on 16 vCPUs (AMD EPYC, Intel Xeon).", "HSE06 single point, 4 runs (165 atoms): 396 to 759 s each on 16 vCPUs (AMD EPYC)."]}